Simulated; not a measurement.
{"material": "amorphous Cu₅₉Zr₄₁", "family": "amorphous metals", "design": {"base": "Zr", "second": "Cu", "second_percent": 59, "third": null, "third_percent": 0, "fourth": null, "fourth_percent": 0}, "nominal_atomic_percent": {"Cu": 59.0, "Zr": 41.0}, "method": "One cell of this glass, which learned potentials quenched from the melt and DFT then relaxed. One cell's values scatter about the glass's. So fast a quench leaves more disorder than a real glass has, and the composition may really crystallise or unmix. VASP then calculated the cells in r²SCAN at one k-point, without spin. A cell counts as relaxed if no force is over 0.15 eV/Å. For the moduli, our DFT code relaxed the atoms of this cell further, to a tolerance of 0.01 eV/Å, in r²SCAN at one k-point, at VASP's volume and with spin treated as in VASP. No atom moved by more than 0.04 Å. Our DFT code then relaxed the atoms again under each of six strains, at ±1%. A cell gives no moduli if an atom then moves by over 0.15 Å. One k-point is coarse for a metal, so a finer mesh could move the moduli either way. The moduli are Voigt's averages, an upper bound. Neighbours are counted within the mean of their solid-angle shells, and their means are over the atoms. The mean bond length averages each kind of bond's median. The formation energy is from the elements' crystals and molecules, whose runs had their own cutoff and k-meshes, with no correction.", "check_against_measurements": {"summary": "Against measurements on amorphous metals, this method's mean error, and its root-mean-square error in a change, were: density 3% high and 9% (31 cases); Young's modulus 9% low and 17% (58 cases, and 2 with no value). Over amorphous materials of all sorts, they were 1% high and 2% for 50 bond lengths, and 1% high and 13% for 53 coordination numbers. No formation energy or thermal conductivity was compared. Magnetisations were compared almost only for alloys rich in Fe, Co and Ni. The spins start parallel, so a dilute alloy can keep a moment here and really be no ferromagnet, as Co₄₅Y₅₅ did, with 0.12 T. Moduli for which DFT relaxed the atoms under strain, as here, weren't compared with measurements. In those that were, a learned potential proposed how the atoms shift, which relaxes them less fully, and so gives stiffer values. So this record's method is probably further below measured moduli, on average, than that comparison shows.", "properties": {"density": {"bar": "missed, with an error in a change of 9%, against a bar of 5.5% and 80% for predicting no change", "least_change_taken_as_resolved": "10%"}, "Young's modulus": {"bar": "unchecked", "least_change_taken_as_resolved": "22%"}}}, "atoms_in_the_cell": {"Cu": 58, "Zr": 40}, "density_g_per_cm3": 7.62, "youngs_modulus_gpa": 79.686, "mean_coordination": 12.163, "mean_bond_length_angstrom": 2.84, "formation_energy_ev_per_atom": -0.068, "bulk_modulus_gpa": 124.721, "shear_modulus_gpa": 28.592, "failures": [], "structure_from_the_learned_potential": {"cubic_cell_side_angstrom": 11.691, "positions_angstrom": {"Cu": [[8.879, 11.231, 5.832], [6.559, 1.804, 11.361], [3.63, 7.98, 2.855], [10.175, 3.789, 10.737], [2.838, 11.025, 1.064], [2.98, 9.022, 9.114], [7.908, 4.201, 0.126], [1.634, 8.838, 1.6], [6.894, 6.789, 8.368], [9.588, 6.152, 0.055], [10.913, 0.876, 5.945], [1.341, 4.198, 7.418], [7.931, 9.1, 6.418], [2.218, 8.404, 6.268], [1.484, 9.657, 10.958], [5.662, 7.14, 4.017], [5.405, 4.663, 8.889], [5.334, 3.94, 11.222], [5.281, 5.951, 6.792], [4.921, 11.318, 11.202], [4.672, 10.056, 2.477], [9.24, 10.777, 0.274], [7.484, 4.75, 7.274], [4.191, 0.615, 3.118], [1.481, 4.171, 4.858], [1.865, 1.174, 2.569], [3.996, 6.052, 10.914], [1.115, 7.82, 4.013], [4.319, 1.306, 6.069], [2.436, 6.516, 1.364], [2.402, 1.763, 7.906], [8.65, 5.475, 9.566], [9.558, 9.981, 7.995], [2.991, 4.253, 0.825], [6.05, 8.133, 1.741], [5.058, 7.829, 9.437], [10.279, 1.158, 10.501], [7.098, 9.171, 8.7], [4.691, 10.794, 5.049], [10.348, 4.255, 1.539], [6.254, 2.625, 6.989], [10.951, 10.655, 10.062], [8.705, 3.258, 3.536], [0.11, 11.582, 3.851], [1.247, 4.486, 2.468], [11.234, 9.397, 2.862], [6.677, 9.326, 11.216], [1.712, 7.227, 10.783], [9.128, 5.113, 5.392], [11.156, 8.746, 0.126], [11.184, 3.446, 5.925], [5.001, 10.358, 9.031], [10.945, 5.115, 3.881], [9.906, 4.389, 7.751], [7.326, 6.853, 5.665], [0.356, 11.529, 7.929], [9.541, 0.663, 8.088], [0.706, 5.124, 0.065]], "Zr": [[3.257, 6.203, 4.801], [3.846, 1.786, 0.627], [0.373, 8.648, 8.589], [5.027, 5.632, 1.924], [6.684, 11.375, 1.483], [6.252, 4.475, 4.728], [0.645, 2.539, 0.3], [3.975, 8.767, 0.05], [9.634, 7.856, 4.402], [8.213, 5.791, 2.637], [0.057, 11.32, 1.069], [1.687, 1.502, 5.401], [7.716, 11.508, 9.954], [5.145, 8.536, 6.683], [6.47, 1.145, 4.362], [6.452, 2.999, 2.048], [2.699, 3.7, 9.919], [2.361, 10.253, 3.858], [7.969, 2.888, 9.281], [0.251, 6.309, 6.222], [3.67, 3.224, 3.519], [11.541, 2.439, 8.625], [2.892, 6.499, 8.247], [2.934, 10.862, 7.207], [11.254, 2.436, 3.356], [4.892, 1.538, 9.147], [9.374, 7.115, 7.437], [3.777, 3.765, 6.73], [11.406, 6.824, 1.929], [6.741, 6.504, 11.12], [11.424, 9.792, 5.834], [9.13, 1.822, 0.999], [9.221, 11.372, 3.306], [6.849, 9.526, 4.073], [9.195, 8.41, 10.156], [8.775, 2.365, 6.105], [8.647, 8.591, 1.57], [2.046, 0.381, 10.173], [6.61, 11.523, 7.099], [11.459, 5.834, 9.417]]}}, "structure_relaxed_by_dft": {"cubic_cell_side_angstrom": 11.692, "positions_angstrom": {"Cu": [[8.864, 11.238, 5.89], [6.602, 1.807, 11.353], [3.636, 7.928, 2.85], [10.131, 3.785, 10.733], [2.863, 11.062, 1.07], [2.965, 9.019, 9.081], [7.889, 4.194, 0.117], [1.651, 8.879, 1.617], [6.865, 6.776, 8.369], [9.625, 6.177, 0.041], [10.882, 0.866, 5.928], [1.311, 4.208, 7.411], [7.915, 9.125, 6.403], [2.25, 8.392, 6.251], [1.468, 9.657, 10.926], [5.667, 7.049, 3.965], [5.479, 4.617, 8.881], [5.34, 3.923, 11.179], [5.255, 5.954, 6.788], [4.919, 11.347, 11.271], [4.681, 9.995, 2.421], [9.262, 10.836, 0.32], [7.469, 4.738, 7.279], [4.29, 0.566, 3.055], [1.485, 4.2, 4.874], [1.919, 1.205, 2.518], [3.967, 6.028, 10.887], [1.216, 7.8, 4.003], [4.267, 1.311, 5.983], [2.419, 6.551, 1.352], [2.392, 1.759, 7.935], [8.599, 5.475, 9.583], [9.589, 9.974, 7.977], [2.883, 4.302, 0.784], [6.036, 8.083, 1.692], [5.025, 7.815, 9.405], [10.342, 1.146, 10.528], [7.07, 9.17, 8.66], [4.743, 10.777, 5.061], [10.365, 4.282, 1.532], [6.23, 2.587, 6.96], [10.908, 10.632, 10.066], [8.805, 3.325, 3.588], [0.174, 11.614, 3.827], [1.284, 4.579, 2.534], [11.287, 9.414, 2.93], [6.597, 9.32, 11.161], [1.726, 7.209, 10.747], [9.105, 5.169, 5.415], [11.204, 8.627, 0.042], [11.139, 3.475, 5.899], [5.003, 10.376, 9.089], [10.9, 5.091, 3.891], [9.88, 4.425, 7.742], [7.289, 6.878, 5.692], [0.307, 11.534, 7.962], [9.511, 0.66, 8.116], [0.606, 5.204, 0.095]], "Zr": [[3.296, 6.108, 4.829], [3.885, 1.88, 0.633], [0.344, 8.644, 8.565], [5.054, 5.502, 1.857], [6.742, 11.35, 1.483], [6.316, 4.444, 4.75], [0.626, 2.586, 0.281], [3.927, 8.822, 11.68], [9.61, 7.839, 4.431], [8.14, 5.86, 2.604], [0.084, 11.288, 1.054], [1.605, 1.587, 5.465], [7.722, 11.498, 9.963], [5.089, 8.566, 6.66], [6.544, 1.076, 4.377], [6.586, 2.937, 2.114], [2.624, 3.664, 9.922], [2.412, 10.284, 3.904], [7.954, 2.849, 9.264], [0.198, 6.309, 6.233], [3.758, 3.159, 3.543], [11.493, 2.446, 8.59], [2.862, 6.521, 8.171], [2.875, 10.913, 7.236], [11.325, 2.437, 3.312], [4.888, 1.511, 9.185], [9.346, 7.163, 7.481], [3.774, 3.733, 6.788], [11.385, 6.867, 2.002], [6.701, 6.508, 11.135], [11.537, 9.827, 5.792], [9.207, 1.808, 1.075], [9.247, 11.348, 3.38], [6.88, 9.437, 4.029], [9.114, 8.44, 10.184], [8.775, 2.369, 6.139], [8.717, 8.646, 1.603], [2.058, 0.404, 10.23], [6.568, 11.534, 7.115], [11.426, 5.846, 9.405]]}}, "run_times": ["tight r²SCAN relaxation in our DFT code, 6 runs (98 to 102 atoms): 40 to 107 s each on 16 vCPUs (AMD EPYC, Intel Xeon).", "r²SCAN relaxations in our DFT code at a strain of each sign, 22 runs (98 to 102 atoms): 65 to 241 s each on 16 vCPUs (AMD EPYC, Intel Xeon)."]}